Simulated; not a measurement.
{"formula": "Ti5NbIn6", "space_group": "Immm", "property": "magnetic ground state among collinear orders", "method": {"name": "r²SCAN", "program": "dft", "known_error": "On metals with no moment on V to Ni or in an f shell in our tests, it told rightly whether a magnet has a net moment or is an antiferromagnet in 4 of 7, gave moments to 7 of 18 that have no magnetic order, and made weak magnets' moments several times too large. Its competing phases and elements may have used any of our builds. Put on one zero, their energies agreed within 0.13 meV per atom in nine of ten, but about one magnetic run in fifty ended in another state."}, "notes": ["The moments are spins alone, and a site's is that within a sphere whose radius is about 0.4 of its atom's shortest bond.", "A label such as Ti1 counts that element's sites, in the structure's order.", "r²SCAN can give a metal moments that are too large, or that the real one lacks, and can choose the wrong order."], "caution": "Some of these results are doubtful; see the notes after them.", "structure": {"cell": {"a": 4.2, "b": 8.698, "c": 12.598}, "sites": [["Ti", "2a", 0, 0, 0], ["Ti", "4i", 0, 0, 0.3354], ["Ti", "4j", 0.5, 0, 0.1676], ["Nb", "2d", 0.5, 0, 0.5], ["In", "4h", 0, 0.2522, 0.5], ["In", "8l", 0, 0.2486, 0.167]], "relaxed_in": "r²SCAN", "starting_structure": "a calculated one from the Alexandria database"}, "values": {"magnetic_order": "antiferromagnetic", "kind_of_order_is_decided_in_this_method": true, "net_moment_μB_per_formula_unit": 0.0, "site_moments_μB": {"Ti1": [0.91, -0.91], "Ti2": [0.68, -0.68], "Ti3": [0.75, -0.75], "Nb": [0.45, -0.45]}, "list_of_orders": [{"order": "the ground state's order (spins opposed in all of the Nb–Ti2 pairs at 2.95 Å, all of the Ti1–Ti3 pairs at 2.98 Å and none of the Ti2–Ti3 pairs at 2.99 Å)", "energy_meV_per_magnetic_atom": -4.4}, {"order": "spins opposed in all of the Nb–Ti2 pairs at 2.95 Å, all of the Ti1–Ti3 pairs at 2.98 Å and all of the Ti2–Ti3 pairs at 2.99 Å", "energy_meV_per_magnetic_atom": 0}, {"order": "spins opposed in half of the Ti1–Ti3 pairs at 2.98 Å, half of the Ti2–Ti3 pairs at 2.99 Å and none of the Ti1–Ti2 pairs at 4.24 Å (no moment on Nb)", "energy_meV_per_magnetic_atom": 2.8}]}, "ground_state": {"method": "r²SCAN", "program": "dft", "energy_above_hull_meV_per_atom": 7}, "notes_on_the_results": {"notes": ["By their coarse meshes of k-points, the list's energies can be several meV off.", "Spins are opposed in all of the Ti1–Ti3 pairs at 2.98 Å and in none of the Ti2–Ti3 pairs at 2.98 Å.", "This is the lowest state found from 40 collinear starts. The list's distances and energies, per Ti, are from rougher runs with fewer k-points, on the structure relaxed from parallel spins. With the two compared states relaxed and with the full k-points, this state lies 1.3 meV per Ti below the state that parallel spins led to. Some spins of a parallel start turned over by themselves, so there is no relaxed parallel state to compare with. The list leaves out further states, from +6.6 up."]}}